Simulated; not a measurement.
{"formula": "DyVO4", "space_group": "I4_1/amd", "property": "the elastic constants, and the bulk, shear and Young's moduli, in a hybrid", "method": {"name": "small strains in a hybrid, starting from the crystal as relaxed in r²SCAN0", "program": "dft", "run_in": "r²SCAN0", "as_run": ["The DFT code strained the relaxed crystal in r²SCAN0. Its stresses are corrected for a coarse k-mesh by runs of r²SCAN."], "in_general": "The crystal is strained slightly along each independent direction, in the hybrid that relaxed it and its own magnetic order. Each cell's atoms are relaxed on a coarse k-mesh, and r²SCAN's change of stress on a fine one corrects for that, except in a magnetic or correlated insulator, or where a strain nearly closes r²SCAN's gap. The moduli are Hill's means at 0 K. The DFT code relaxes the crystal and each strained cell's atoms, and gives the stresses. Our own scripts combine them and fit the constants.", "caveats": ["Our PAW files hold the 4f electrons of Dy in the core, as those of a trivalent ion, so its 4f moments and levels are left out unless a method treats that shell by name."]}, "notes": ["The DFT code strained the relaxed crystal in r²SCAN0. Its stresses are corrected for a coarse k-mesh by runs of r²SCAN."], "caution": "Some of these results are doubtful; see the notes after them.", "values": {"bulk_modulus_in_GPa": 152, "shear_modulus_in_GPa": 58, "Young's_modulus_in_GPa": 154}, "structure": {"origin_choice": 2, "cell": {"a": 7.083, "c": 6.24}, "sites": [["Dy", "4a", 0, 0.75, 0.125], ["V", "4b", 0, 0.25, 0.375], ["O", "16h", 0, 0.0669, 0.2018]], "relaxed_in": "r²SCAN0", "starting_structure": "a measured one from the Crystallography Open Database"}, "notes_on_the_results": {"notes": ["Elastic constants in GPa (atoms relaxed under strains of about 1%, x along a and y in the plane of a and b): C₁₁ = 277, C₁₂ = 51.7, C₁₃ = 94.5, C₃₃ = 353, C₄₄ = 53.8, C₆₆ = 18.8.", "A polycrystal, by Hill's mean: bulk modulus 152 GPa, shear modulus 57.8 GPa, Young's modulus 154 GPa, Poisson's ratio 0.33. The crystal is so anisotropic that the mean is only a rough guide, since Reuss's and Voigt's bounds put the shear modulus between 46.0 and 69.7 GPa.", "Held at the hybrid's lattice and not its own, and with its atoms relaxed, r²SCAN gives a bulk modulus of 157 GPa and a shear modulus of 55.2 GPa."]}, "run_times": {"this_calculation": ["r²SCAN relaxation in a fixed cell for the elastic constants, 3 runs (12 atoms, 5×5×5 k-mesh): from 22 s to 44 s (both of those: 5 steps) on 4 vCPUs, summing to 91 s.", "r²SCAN relaxation in a fixed cell for the elastic constants, 2 runs (12 atoms, 5×5×5 k-mesh): 21 s (6 steps) and 24 s (7 steps) on 16 vCPUs (Intel Xeon).", "r²SCAN0 relaxation in a fixed cell for the elastic constants, 4 runs (12 atoms, 3×3×3 k-mesh): from 64 s (3 steps) to 98 s (5 steps) on 16 vCPUs, summing to 5.7 min.", "r²SCAN single point for the elastic constants, 8 runs (12 atoms): from 3 s (3×3×3 k-mesh) to 9 s (5×5×5 k-mesh) on 4 vCPUs, summing to 46 s.", "Together these used 1.9 vCPU-hours."]}}